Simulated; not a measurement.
{"formula": "Ba2YCu3O7", "space_group": "Pmmm", "property": "a calculation that gave no result", "of": "relaxed structure and ground state", "method": {"name": "PBE0", "program": "dft", "in_general": "The crystal is relaxed with density functional theory in a plane-wave PAW code, using PBE0, a hybrid functional with a quarter of exact exchange, with spin. DFT starts from a learned potential's guess (PET-MAD or PET-OMat) where that lies near the starting structure, and from the starting structure too where the guess goes far. A few collinear magnetic orders are tried wherever a moment survives, and the relaxation keeps the starting symmetry unless such an order lowers it. All this is at 0 K, for perfectly ordered crystals, without zero-point energy, spin–orbit coupling, a Hubbard U or long-range dispersion forces. Here r²SCAN relaxes each crystal first and searches its magnetic orders. PBE0 then relaxes it again on a coarser k-mesh, and its energy is corrected to the usual mesh by the change that r²SCAN shows between the two. In HSE06, where we tested it, that leaves an error of about 2 meV per atom in an insulator, and up to 20 in a metal. Where both functionals give a crystal no moments and a gap of over 0.15 eV, and r²SCAN shows that the coarser mesh displaces its structure, that is corrected in the same way."}, "notes": ["Its times may leave out other runs that it had begun."], "structure": {"relaxed_in": null, "starting_structure": "a measured one from the Crystallography Open Database", "before_relaxation": {"space_group": "Pmmm", "cell": {"a": 3.814, "b": 3.881, "c": 11.639}, "sites": [["Ba", "2q", 0, 0, 0.3173], ["Y", "1a", 0, 0, 0], ["Cu", "1h", 0.5, 0.5, 0.5], ["Cu", "2t", 0.5, 0.5, 0.1455], ["O", "1d", 0.5, 0, 0.5], ["O", "2r", 0, 0.5, 0.1225], ["O", "2s", 0.5, 0, 0.123], ["O", "2t", 0.5, 0.5, 0.3412]]}}, "notes_on_the_results": {"notes": ["It was stopped before it finished."]}, "run_times": {"this_calculation": ["r²SCAN single point, 8 runs (13 atoms): from 13 s (120 k-points, light settings) to 40 s (120 k-points, spin-polarised, light settings) on 4 vCPUs, summing to 3.2 min.", "r²SCAN single point, 10 runs (spin-polarised): from 8 s (26 atoms, 64 k-points, light settings) to 1.7 min (13 atoms, 486 k-points) on 16 vCPUs, summing to 4.6 min.", "r²SCAN relaxation, 3 runs (5 steps): from 21 s (13 atoms, 486 k-points) to 38 s (13 atoms, 240 k-points, spin-polarised) on 16 vCPUs, summing to 80 s.", "r²SCAN+U single point, 10 runs: from 13 s (13 atoms, 120 k-points, spin-polarised, light settings) to 34 s (26 atoms, 25 k-points, spin-polarised, light settings) on 4 vCPUs, summing to 4.1 min.", "r²SCAN+U single point, 16 runs (spin-polarised): from 9 s (26 atoms, 60 k-points, light settings) to 44 s (26 atoms, 243 k-points) on 16 vCPUs, summing to 5.0 min.", "r²SCAN+U search for the lowest filling of the orbitals, 2 runs (spin-polarised, light settings): 15 s (26 atoms, 9 k-points) and 2.6 min (13 atoms, 18 k-points) on 4 vCPUs (Intel Xeon).", "PBE0 single point, 5 runs (26 atoms, 64 k-points, spin-polarised): 9.8 to 26 min each on 32 vCPUs, summing to 84 min.", "PBE0 single point, 2 runs (13 atoms, 128 k-points): 2.2 to 3.0 min each on 16 vCPUs (AMD EPYC).", "PBEsol+U single point (26 atoms, 9 k-points, spin-polarised): 26 s on 4 vCPUs (Intel Xeon).", "PBEsol+U search for the lowest filling of the orbitals, 2 runs (26 atoms, 9 k-points, spin-polarised, light settings): 58 s to 2.7 min each on 4 vCPUs (Intel Xeon).", "PBEsol+U single point, 3 runs (26 atoms, 9 k-points, spin-polarised): 26 to 30 s each on 4 vCPUs (Intel Xeon), summing to 85 s.", "PBE0 relaxation, unfinished, 2 runs (26 atoms, 64 k-points, spin-polarised): 10 h each on 32 vCPUs (Intel Xeon).", "Together these used 690 vCPU-hours."]}}